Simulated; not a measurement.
{"formula": "CaCrF5", "space_group": "C2/c", "property": "effective masses", "method": {"name": "r²SCAN+U without spin–orbit coupling or phonons, as the bare bands' conductivity masses, averaged over each edge's carriers at 300 K", "program": "The DFT code and BoltzTraP2 26.3.1"}, "notes": ["A carrier's mass is the harmonic mean over directions.", "The distance to the next band is the least at one k-point, among the states within 0.1 eV of the edge.", "The moments are held in their order, which a real crystal may have lost at 300 K. Another order, even of nearly the same energy, can halve or double a heavy mass.", "Values are capped at 50 mₑ. A heavier mass is only rough, and the interpolation's noise can make it far too light.", "These masses can depend strongly on the U, and with the same U two codes differed by a quarter in one of our tests. Real carriers in such a crystal may hop as small polarons, which are left out.", "Coordinates of k are in the reciprocal axes of the conventional cell.", "The remaining notes are on the crystal's structure and ground state.", "In our tests on five chlorides and bromides, the gap in r²SCAN with a U was up to 1.5 eV too narrow. We have tested no fluoride, whose gap may be several eV too narrow.", "r²SCAN+U can choose the wrong magnetic order, or give one to a crystal that really has none."], "caution": "Some of these results are doubtful; see the notes after them.", "structure": {"cell": {"a": 8.965, "b": 6.459, "c": 7.532, "beta": 114.9}, "sites": [["Ca", "4e", 0, 0.4554, 0.25], ["Cr", "4a", 0, 0, 0], ["F", "4e", 0, 0.0758, 0.25], ["F", "8f", 0.0119, 0.2933, 0.9708], ["F", "8f", 0.23, 0.0213, 0.6185]], "relaxed_in": "r²SCAN+U (U = 1 eV on Cr)", "starting_structure": "a measured one from the Crystallography Open Database"}, "values": {"electron_mass_mₑ": 2.2, "electron_masses_by_direction_mₑ": {"along c": 0.81, "along b": 8.4, "normal to the bc plane": "over 50"}, "electron_density_of_states_mass_mₑ": 7.0, "effective_density_of_conduction_states_at_300_K_per_cm3": 4.6e+20, "conduction_bottom_at": "zone-boundary point k = (1, 0, 0)", "distance_to_the_next_conduction_band_of_its_spin_eV": 0.76, "hole_mass_mₑ": 22, "hole_masses_by_direction_mₑ": {"along a": 12, "along b": 18, "normal to the ab plane": "over 50"}, "hole_density_of_states_mass_mₑ": 18, "effective_density_of_valence_states_at_300_K_per_cm3": 1.9e+21, "valence_top_at": "zone-boundary point k = (1, 0, 0)", "distance_to_the_next_valence_band_of_its_spin_eV": 0.1}, "ground_state": {"method": "r²SCAN+U", "program": "dft", "energy_above_hull_meV_per_atom": 7, "magnetic_order": "antiferromagnetic"}, "notes_on_the_results": {"notes": ["Electrons, whose edge lies at the zone-boundary point k = (1, 0, 0): 0.81 mₑ along c, 8.37 along b and 340 normal to the bc plane, with a harmonic mean of 2.20. Their density-of-states mass, with all bands and valleys, is 6.96 mₑ. At the edge's own wavevector, the next band of its spin lies 0.86 eV higher. Among the states within 0.1 eV of the edge, that vertical distance falls to about 0.76 eV.", "Holes, whose edge lies at the zone-boundary point k = (1, 0, 0): 12.4 mₑ along a, 17.9 along b and 1800 normal to the ab plane, with a harmonic mean of 21.8. Their density-of-states mass, with all bands and valleys, is 17.6 mₑ. At the edge's own wavevector, the next band of its spin lies 0.22 eV lower. Among the states within 0.1 eV of the edge, that vertical distance falls to about 0.10 eV."], "on_the_method": {"known_error": "We have no test on magnets or on bands as narrow as its holes', whose masses depend strongly on the functional and the U, and whose real carriers often hop as small polarons."}}, "run_times": {"this_property": ["r²SCAN+U single point with band energies, 6 runs (14 atoms, 245 k-points, spin-polarised): from 24 s (bands at 1 k-point) to 67 s (bands at 133 k-points) on 16 vCPUs, summing to 4.0 min.", "BoltzTraP2, band interpolation and Boltzmann transport (14 atoms, 6 bands, 654 irreducible k-points): 14 s on 4 vCPUs (AMD EPYC).", "Together these used 65 vCPU-minutes."]}}